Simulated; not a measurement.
{"material": "amorphous Si₆₀Ba₄₀ oxide", "nominal_atomic_percent": {"Ba": 15.38, "O": 61.54, "Si": 23.08}, "how_its_cells_were_made": "The learned potential PET-MAD-S 1.6 cooled 6 melts of about 100 atoms (starting temperature 3700 to 4400 K) at 81 to 96 K/ps, with its pressure corrected to DFT's, to 45% of their starting temperature, and then to 300 K in a few ps. VASP, in r²SCAN+rVV10 without spin, then relaxed each glass's atoms and volume at 0 K. Springs kept the hot anions from pairing. So fast a quench leaves more disorder than a real glass has, and the composition may really crystallise or unmix.", "cell": "Number 1 of 6. One cell's values scatter about the glass's.", "atoms_in_the_cell": {"Ba": 15, "O": 61, "Si": 23}, "structure": {"method": "A learned potential's quench, last relaxed in r²SCAN+rVV10 by our DFT code.", "cubic_cell_side_angstrom": 11.586, "positions_angstrom": {"Ba": [[2.18, 5.81, 10.35], [7.59, 9.74, 7.65], [9.83, 5.66, 8.14], [9.11, 4.38, 0.22], [6.46, 8.21, 0.17], [8.95, 0.28, 2.83], [7.39, 2.39, 8.0], [1.51, 10.4, 11.57], [3.27, 0.5, 6.94], [5.2, 1.07, 1.18], [5.24, 5.17, 2.45], [1.69, 1.74, 3.53], [3.04, 4.44, 6.11], [2.96, 8.78, 3.92], [1.16, 8.59, 7.61]], "O": [[6.66, 9.66, 3.43], [4.04, 1.86, 4.93], [0.14, 7.34, 9.41], [6.26, 0.55, 4.07], [9.45, 6.68, 10.7], [8.47, 3.4, 4.11], [7.82, 1.59, 0.86], [1.34, 3.77, 1.16], [1.39, 2.42, 5.98], [5.64, 6.34, 7.07], [4.41, 10.71, 2.72], [10.42, 2.3, 6.64], [6.87, 7.88, 5.42], [8.41, 9.62, 1.14], [11.18, 0.05, 4.02], [9.68, 5.23, 2.84], [3.13, 6.67, 7.95], [6.68, 5.34, 4.79], [10.61, 9.11, 11.11], [7.04, 0.63, 10.21], [10.0, 6.96, 4.85], [0.31, 4.68, 6.83], [3.13, 5.7, 1.16], [8.09, 9.32, 10.12], [4.46, 1.24, 10.09], [11.06, 3.89, 9.8], [5.73, 0.11, 8.02], [11.3, 1.22, 8.81], [6.53, 5.58, 0.25], [9.9, 8.31, 7.11], [7.37, 4.41, 9.62], [8.89, 9.33, 4.8], [2.84, 10.13, 8.91], [8.06, 7.38, 3.12], [9.46, 11.4, 11.18], [5.03, 3.68, 10.73], [8.26, 4.34, 6.63], [1.34, 8.74, 1.92], [5.13, 10.37, 10.34], [10.18, 2.69, 2.24], [1.88, 10.78, 5.15], [2.44, 1.28, 0.95], [3.44, 8.44, 10.86], [4.52, 6.74, 4.65], [2.73, 4.24, 3.39], [5.15, 6.04, 9.62], [11.49, 9.16, 5.17], [5.59, 2.79, 2.95], [4.82, 10.19, 5.34], [9.01, 0.32, 7.62], [6.41, 2.83, 5.5], [2.53, 3.0, 10.49], [0.26, 6.91, 0.3], [11.14, 3.65, 4.52], [5.0, 8.44, 8.63], [10.54, 7.7, 2.39], [0.27, 1.81, 11.23], [11.44, 11.29, 6.71], [1.01, 6.1, 2.64], [4.03, 3.12, 8.25], [9.28, 2.12, 10.25]], "Si": [[10.49, 0.85, 7.42], [4.68, 6.86, 8.29], [0.46, 7.42, 1.83], [4.0, 9.32, 9.66], [9.09, 9.79, 11.29], [7.54, 4.02, 5.28], [5.43, 10.69, 3.97], [7.59, 8.57, 4.14], [5.6, 0.16, 9.59], [2.08, 4.95, 2.12], [9.94, 3.68, 3.44], [10.07, 8.43, 5.55], [6.1, 4.93, 10.42], [0.03, 3.3, 6.08], [1.66, 2.46, 0.2], [8.39, 1.02, 11.08], [10.8, 7.5, 10.72], [5.51, 2.03, 4.36], [0.28, 10.81, 5.18], [9.59, 6.77, 3.28], [5.86, 6.59, 5.48], [4.01, 2.8, 9.79], [10.93, 2.32, 9.96]]}}, "density": {"method": "The volume that VASP's r²SCAN+rVV10 gave after the learned potential's quench.", "known_error": "It was 4% from the measured density (root mean square) in 45 oxide glasses and dense films.", "g_per_cm3": 3.93}, "thermal_conductivity": {"method": "Calculated by the harmonic theory of Allen and Feldman, in r²SCAN+rVV10 without spin, by our plane-wave PAW DFT code. That relaxed the cell's atoms again at its volume, to 0.003 eV/Å, and found its force constants by perturbation theory, at 500 eV and Γ. They were interpolated to 4×4×4 wavevectors, with the long-ranged forces of the Born charges. A mode's diffusivity sums its couplings to the others by the heat flux, and we gave that sum's delta function a Gaussian's standard deviation of 1.2 meV, which is four spacings of the lower half of the modes. The modes have Bose–Einstein statistics, and the structure is frozen at every temperature. Anharmonicity, the long free paths of sound waves, any electrons' heat and a film's interfaces are left out.", "known_error": "It usually reads low, and it failed its check on films. For about 55 bulk oxide glasses at room temperature, it gave a median 0.8 of the measured value, and 0.65 to 1.1 for eight in ten. About a quarter of those were measured as diffusivities, which we multiplied by our own heat capacities. For 19 oxide and nitride films the median was 0.8 too, but that range was 0.5 to 1.6, and it predicted the changes between one laboratory's films no better than assuming none. In–Zn and In–Ga–Zn oxides read 0.45 to 0.75, and no oxide of Hf or Zr could be checked. Other temperatures are nearly unchecked, and the cold values can be much lower still, as Si₃N₄'s was at 100 K.", "cautions": ["Some of these results are doubtful; see the notes after them."], "at_300_k_w_per_m_k": 0.521, "along_x_y_and_z_at_300_k_w_per_m_k": [0.48, 0.62, 0.462], "by_temperature_w_per_m_k": {"100 K": 0.304, "150 K": 0.386, "200 K": 0.444, "250 K": 0.487, "300 K": 0.521, "400 K": 0.567, "500 K": 0.597, "600 K": 0.616}, "notes_on_the_results": {"cautions": ["In this cell, some interpolated modes away from Γ are imaginary, and are left out."]}}, "dielectric_response": {"method": "Perturbation theory in r²SCAN+rVV10 by our DFT code, on a shifted 2×2×2 mesh, with the ions' part from the harmonic modes at Γ. One soft mode can dominate that part in a cell.", "known_error": "These weren't themselves checked against measurements. In 356 oxide cells both constants were a median 2% above those of a method in VASP, whose static constant erred by about 25% against measured oxides. That one was 1.6 to 1.8 times too high for five of nine films with much La or Zr, and only 0.4 to 0.6 of the four highest measured constants, those of Nb₂O₅, SrTa₂O₆, LaLuO₃ and a bismuth borate.", "electronic_dielectric_constant": 2.72, "static_dielectric_constant": 9.66, "mean_born_charges_e": {"Ba": 2.62, "O": -1.81, "Si": 3.08}}, "run_times": ["r²SCAN+rVV10 relaxation, perturbation theory with a field and Allen–Feldman sums in our DFT code (99 atoms): 525 s on 16 vCPUs (AMD EPYC)."]}